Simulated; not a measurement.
{"formula": "CaMnO(BO3)", "space_group": "Pnma", "property": "magnetic ground state among collinear orders", "method": {"name": "r²SCAN+U (U = 1.7 eV on Mn)", "program": "dft", "known_error": "On oxides and halides with a U in our tests, it told rightly whether a magnet has a net moment or is an antiferromagnet in 158 of 184, missed measured ordered moments by 0.3 μB on average, and gave an order to 10 of 11 that really have none. Its competing phases and elements may have used one too. Put on one zero, their energies agreed within 0.13 meV per atom in nine of ten, but about one magnetic run in fifty ended in another state."}, "notes": ["The moments are spins alone, and a site's is that within a sphere whose radius is about 0.4 of its atom's shortest bond.", "A label such as O2 counts that element's sites, in the structure's order.", "In our tests on oxides, the gap in r²SCAN with a U missed measured ones by 0.5 eV on average, and was about as often too wide as too narrow."], "caution": "Some of these results are doubtful; see the notes after them.", "structure": {"cell": {"a": 5.899, "b": 5.884, "c": 8.81}, "sites": [["Ca", "4c", 0.0264, 0.25, 0.341], ["Mn", "4a", 0, 0, 0], ["B", "4c", 0.1816, 0.25, 0.7303], ["O", "4c", 0.1472, 0.25, 0.0864], ["O", "4c", 0.2205, 0.25, 0.5759], ["O", "8d", 0.1608, 0.0443, 0.8058]], "relaxed_in": "r²SCAN+U (U = 1.7 eV on Mn)", "starting_structure": "a guess, made by putting other elements into another crystal's structure, and relaxing or resizing it with learned potentials"}, "values": {"magnetic_order": "ferromagnetic", "kind_of_order_is_decided_in_this_method": false, "net_moment_μB_per_formula_unit": 4.0, "magnetisation_T": 0.61, "site_moments_μB": {"Mn": 3.3, "O2": 0.06}, "list_of_orders": [{"order": "parallel spins", "energy_meV_per_magnetic_atom": 0}, {"order": "spins opposed in none of the Mn–Mn pairs at 2.94 Å, half at 5.30 Å and half at 5.89 Å", "energy_meV_per_magnetic_atom": 0.2}, {"order": "spins opposed in none of the Mn–Mn pairs at 2.94 Å, half at 5.30 Å and none at 5.89 Å", "energy_meV_per_magnetic_atom": 0.4}, {"order": "spins opposed in none of the Mn–Mn pairs at 2.94 Å, all at 5.30 Å and none at 5.89 Å", "energy_meV_per_magnetic_atom": 0.8}, {"order": "spins opposed in all of the Mn–Mn pairs at 2.94 Å, all at 5.30 Å and none at 5.89 Å", "energy_meV_per_magnetic_atom": 19.9}]}, "ground_state": {"method": "r²SCAN+U", "program": "dft", "energy_above_hull_meV_per_atom": 0}, "notes_on_the_results": {"notes": ["By their coarse meshes of k-points, the list's energies can be several meV off.", "The magnetic order is undecided, since the lowest states are too close to rank with confidence. One of them has opposed spins and no net moment, and the values are for another.", "This is the lowest state found from 14 collinear starts. The list's distances and energies, per Mn, are from rougher runs with fewer k-points, on the structure relaxed from parallel spins. With the full k-points, and relaxed only where that promised a gain, the best other state lies 0.2 meV per Mn higher. The gap depends on the order: in r²SCAN+U and on the same k-points, another state, with opposed spins and no net moment, has a gap that is 0.20 eV wider. In the rougher runs, an opposed order at +0.8 meV per Mn has a gap in r²SCAN+U that is 0.34 eV wider than parallel spins'. The list leaves out further states, from +9.1 up.", "The electrons with a U may settle in several states, and this is the lowest that a search found in this cell."]}}